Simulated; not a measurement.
{"formula": "SrNiGe2Si", "space_group": "I4mm", "property": "optical response and colour of a metal", "method": {"name": "r²SCAN", "program": "dft", "known_error": "In our tests on 21 metals, its reflectance near 633 nm missed the measured one by 4 percentage points in the median, but by 19 to 28 in copper, TiN and AuAl₂, and in an earlier test by 38 in VN."}, "notes": ["The spectrum is that of independent particles, without local fields or spin–orbit coupling. The free electrons' damping isn't calculated, but taken as 0.1 eV. The transitions between bands are smeared by 0.1 eV, and their lifetimes, which would smooth peaks and dips, are left out.", "A reflectance is a flat surface's at normal incidence, and the colour is that of its mirror reflection in daylight. They and ε are means over polarisations. The film is free-standing and has that mean ε, and the sunlight is AM1.5G. The sphere is far smaller than the wavelength, and a value for a range is a mean over photon energy. The dip is the lowest clear local minimum from 390 to 750 nm, and its place is only rough.", "The lowest plasmon is taken as the first energy at which ε₁ rises through zero with an ε₂ under 2, or under 5 if that zero is sharp. The strongest peak of energy loss can lie far higher. Over 8 eV ε₁ often grazes zero, so the plasmon can be many eV wide, and another zero could have counted. Its energy hasn't been tested against measurement."], "structure": {"cell": {"a": 4.323, "c": 9.809}, "sites": [["Sr", "2a", 0, 0, 0], ["Ni", "2a", 0, 0, 0.3577], ["Ge", "4b", 0, 0.5, 0.2484], ["Si", "2a", 0, 0, 0.5909]], "relaxed_in": "r²SCAN", "starting_structure": "a calculated one from the Open Quantum Materials Database"}, "values": {"unscreened_plasma_energy_of_free_electrons_eV": 5.03, "least_unscreened_plasma_energy_over_polarisations_eV": 4.29, "polarisation_of_plasmon_and_onset": "across c", "lowest_plasmon_eV": 15.01, "interband_onset_eV": null, "reflectance_percent": {"450 nm": 52, "550 nm": 50, "633 nm": 50, "650 nm": 51}, "permittivity_at_633_nm": {"ε1": 2.6, "ε2": 15}, "dip_in_reflectance": {"wavelength_nm": 600, "reflectance_percent": 48}, "interband_ε2": {"0.5 eV": 45, "0.75 eV": 32, "1 eV": 43, "1.25 eV": 21, "1.5 eV": 16, "2 eV": 15, "3 eV": 19, "5 eV": 9.3}, "colour_CIELAB": {"L*": 76, "a*": -1, "b*": -3, "C*": 3}, "sunlight_absorbed_by_an_opaque_piece_percent": 41, "daylight_through_a_10_nm_film_percent": 25, "width_of_hyperbolic_range_eV": 0.0, "absorption_of_a_small_sphere_in_water_um2_per_um3": {"400 to 700 nm": 13, "700 to 1350 nm": 6.0}, "mean_interband_ε2_from_800_to_2500_nm": 30}, "ground_state": {"method": "r²SCAN", "program": "dft", "energy_above_hull_meV_per_atom": 90, "magnetic_order": "none"}, "notes_on_the_results": {"notes": ["The free electrons' plasma energy is 5.03 eV (5.4 across c and 4.3 along c). The plasmon is given for light polarised across c, where the crystal conducts best. That polarisation's ε₁ first rises through zero at 2.08 eV, but with an ε₂ of 15 that is too damped to count as a plasmon. The lowest zero that is sharp, or has little loss, is the plasmon at 15.01 eV.", "Up to 8 eV, the mean ε₂ of the transitions between bands has local peaks of 44 at 0.9 eV and 20 at 2.4 eV. For light polarised across c, the ε₂ of the transitions between bands is already over 1 at 0.3 eV, the lowest energy that is looked at, so no onset is given. A clear window, in which it stays under 1 just above the plasmon, is looked for only where the plasmon lies under 5 eV.", "At 633 nm, by axis, ε is −2.7 + 15i across c and 13 + 13i along c. Depending on the polarisation, it reflects 53% across c and 42% along c, a contrast of 11 points.", "The absorption of a small sphere of it in water has no strong, clear peak between 0.5 and 5 eV, but rises to 55 μm² per μm³ by 5 eV. The sphere's plasmon needs ε₁ near −3.5 and a small ε₂.", "From 1.30 eV to 2.07 eV, ε₁ is negative for one polarisation and positive for another, and that is the widest of several such stretches. But to count as hyperbolic it has to be larger in size than ε₂ in both, and no such range is 0.05 eV wide. Within that stretch it comes nearest at 1.50 eV, where ε is −11 + 20i across c and 5.2 + 10i along c."]}, "run_times": {"this_property": ["r²SCAN single point with independent-particle optics (5 atoms, 600 k-points, 69 bands, k·p interpolation between the k-points): 48 s on 4 vCPUs (AMD EPYC)."]}}